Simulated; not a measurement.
{"formula": "Na2Sb4O7", "space_group": "C2/c", "property": "point defect", "of": {"defect": "interstitial H"}, "method": {"name": "HSE06 supercell at one k-point, with the atoms held where r²SCAN left them after a search in PBEsol, and corrected for its size", "program": "VASP 6.6.1, with our DFT code for the band gap and the permittivities, and pydefect 0.10.1 for the correction", "known_error": "Hydrogen's levels were 0.09 eV from measured ones on average in eight semiconductors, though in wide gaps it came out deep where a shallow state is also seen."}, "notes": ["Charges from +1 to −1 were calculated, in a supercell of 52 atoms whose images lie 10.2 Å apart. There, at one mean-value k-point, away from Γ, VASP relaxed eleven defect structures with PBEsol, and then, with r²SCAN, the best at each charge that the defect held. A relaxation stops, often at its first step in the second functional, once it is predicted to gain under 4 meV more in the first or 8 meV in the second, and that gain is counted. One that runs out of steps may have up to 50 meV left. The size correction (after Kumagai and Oba) uses a static permittivity of 9 to 22 by axis.", "VASP then ran HSE06 on four of the defect's structures and on the perfect cell, with the atoms held. Those are the states that were stable in r²SCAN or might become so, and the hybrid hasn't tested any other charge. The valence-band top is the perfect cell's highest level, moved by r²SCAN's step from its k-point to the true top, and the gap of 4.0 eV is HSE06's by our DFT code. These values leave out spin–orbit coupling, which hardly changes the ground state's gap.", "Only its likeliest places were calculated, so a lower one may have been missed. Only the nearest neighbours are listed, so longer bonds may be left out.", "The remaining notes are on the crystal's structure and ground state.", "The gap in r²SCAN is typically 20 to 30% too narrow, by our tests."], "caution": "Some of these results are doubtful; see the notes after them.", "structure": {"cell": {"a": 11.259, "b": 16.712, "c": 5.688, "beta": 117}, "sites": [["Na", "8f", 0.0801, 0.0931, 0.0731], ["Sb", "8f", 0.1421, 0.2453, 0.682], ["Sb", "8f", 0.214, 0.4318, 0.2758], ["O", "4e", 0, 0.8044, 0.25], ["O", "8f", 0.1357, 0.1357, 0.4932], ["O", "8f", 0.2067, 0.3158, 0.0422], ["O", "8f", 0.1935, 0.0131, 0.8996]], "relaxed_in": "r²SCAN", "starting_structure": "a measured one from the Crystallography Open Database"}, "values": {"host_band_gap_eV": 4.04, "stable_charges": [1, -1], "transition_levels": [{"charges": "+1/-1", "above_valence_band_eV": 2.77, "below_conduction_band_eV": 1.27}]}, "ground_state": {"method": "r²SCAN", "program": "our DFT code", "energy_above_hull_meV_per_atom": 0, "magnetic_order": "none"}, "notes_on_the_results": {"notes": ["As the Fermi level rises through the gap, the defect's charge goes from +1 to −1. (+1/−1) lies 2.77 eV above the valence-band top and 1.27 eV below the conduction-band bottom. It takes more than one electron at once (negative U), and there the charge 0 lies 0.51 eV higher.", "Counting from the valence-band top, the study from r²SCAN's energies, in the same gap, has (+1/−1) at 2.64 eV.", "At a charge of +1, it has 1 O at 0.98 Å. At a charge of −1, it has 1 Sb at 1.87 Å.", "HSE06 often makes so wide a gap too narrow, by a few tenths of an eV or, in the widest, by over 2 eV, so levels may lie further from one edge or both than is given, and one just inside the true gap may be missed."]}, "run_times": {"this_property": ["Our DFT code, r²SCAN single point (26 atoms, 24 k-points): 17 s on 4 vCPUs (Intel Xeon).", "Our DFT code, HSE06 single point with band energies (26 atoms, 18 k-points, bands at 3 k-points): 2.5 min on 16 vCPUs (Intel Xeon).", "Our DFT code, r²SCAN single point with band energies (26 atoms, 45 k-points, bands at 4 k-points): 13 s on 16 vCPUs (Intel Xeon).", "Our DFT code, r²SCAN DFPT Γ-point phonons, permittivity and Born charges with their ground state (26 atoms, 24 k-points, further k-points of its own for the field's response): 2.4 min on 16 vCPUs (Intel Xeon).", "pydefect, finite-size charge corrections, 20 runs: 2 to 3 s each on 4 vCPUs, summing to 44 s.", "Its runs, timed or not, include those on the perfect crystal, and the semilocal search for the defect's structures."]}}